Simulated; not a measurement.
{"formula": "TiTa2Se4S2", "space_group": "P3m1", "property": "relaxed structure and formation energy", "method": {"name": "r²SCAN+rVV10", "program": "dft", "known_error": "On layered crystals in our tests, it missed measured formation enthalpies by 0.08 eV per atom and volumes by 1.9% on average. Its competing phases and elements may have used any of our builds. Put on one zero, their energies agreed within 0.13 meV per atom in nine of ten, but about one magnetic run in fifty ended in another state."}, "notes": ["A learned potential took the relaxation's first steps, and DFT finished it. No distortion of lower symmetry was looked for, except any that an order of spins or orbitals brings, so the crystal may be unstable against one.", "The values with spin–orbit coupling rest on a further run, with no atom moved and the spins started along c. All the others leave it out.", "The hull is built from a list of measured and predicted phases of these elements, in the same method. Most of those were relaxed by a learned potential and then loosely by DFT, which in a few left the potential's cell as it was.", "In our tests the cohesive energies of 22 transition metals missed by 0.4 eV per atom on average, and a compound carries its elements' errors in proportion.", "The states at the Fermi level are averaged over about 0.1 eV.", "A label such as Ta1 counts that element's sites, in the structure's order.", "Our list of phases has no other structure of this formula, so none was compared.", "The magnetic orders were compared without spin–orbit coupling, which is strong on Ta, and can change which is lowest.", "r²SCAN+rVV10 can give a metal moments that are too large, or that the real one lacks, and can choose the wrong order."], "caution": "Some of these results are doubtful; see the notes after them.", "values": {"formation_energy_eV_per_atom": -1.061, "energy_above_hull_meV_per_atom": 95, "cohesive_energy_eV_per_atom": 5.34, "band_gap_eV": 0.0, "states_at_fermi_level_per_eV_per_atom": 0.4, "unenhanced_sommerfeld_coefficient_mJ_per_K2_per_mol_of_atoms": 0.94, "density_g_per_cm3": 6.62, "volume_Å3_per_atom": 22.0, "magnetic_order": "ferromagnetic", "kind_of_order_is_decided_in_this_method": false, "net_moment_μB_per_formula_unit": 1.5, "formation_energy_with_spin_orbit_eV_per_atom": -1.06, "band_gap_with_spin_orbit_eV": 0.0, "states_at_fermi_level_with_spin_orbit_per_eV_per_atom": 0.47, "dimensions_of_bonding": 2, "is_polar": true, "nearest_neighbours_Å": {"Ti–S": 2.46, "Ta–Se": 2.59}, "neighbours": {"Ti": "6 S (3 at 2.46 and 3 at 2.47 Å) and 6 Ti at 3.42 Å [TiS₆ trigonal prism]", "Ta1 and Ta2": "6 Se at 2.59 Å and 6 Ta at 3.42 Å [TaSe₆ trigonal prism]", "Se1, Se2, Se3 and Se4": "3 Ta at 2.59 Å", "S1 and S2": "3 Ti at 2.46 to 2.47 Å"}, "lowest_mixture_of_other_formulas": [{"formula": "TiTa4S8", "space_group": "P6_3/mmc", "share_of_atoms": 0.361, "formation_energy_eV_per_atom": -1.396, "structure_is_by_analogy": true}, {"formula": "TiSe2", "space_group": "P-3m1", "share_of_atoms": 0.25, "formation_energy_eV_per_atom": -1.304, "structure_is_from": "the Materials Project"}, {"formula": "TaSe3", "space_group": "P2_1/m", "share_of_atoms": 0.222, "formation_energy_eV_per_atom": -0.762, "structure_is_from": "the Materials Project"}, {"formula": "TaSe2", "space_group": "P6_3/mmc", "share_of_atoms": 0.167, "formation_energy_eV_per_atom": -0.938, "structure_is_from": "the Materials Project"}], "energy_above_that_mixture_meV_per_atom": 95}, "structure": {"cell": {"a": 3.418, "c": 19.563}, "sites": [["Ti", "1a", 0, 0, 0], ["Ta", "1a", 0, 0, 0.3456], ["Ta", "1b", "1/3", "2/3", 0.6807], ["Se", "1a", 0, 0, 0.5948], ["Se", "1a", 0, 0, 0.7663], ["Se", "1b", "1/3", "2/3", 0.26], ["Se", "1b", "1/3", "2/3", 0.4315], ["S", "1b", "1/3", "2/3", 0.0753], ["S", "1b", "1/3", "2/3", 0.9243]], "relaxed_in": "r²SCAN+rVV10", "before_relaxation": {"source": "a calculated one from the Alexandria database", "space_group": "P3m1", "cell": {"a": 3.436, "c": 21.166}, "sites": [["Ti", "1a", 0, 0, 0], ["Ta", "1a", 0, 0, 0.346], ["Ta", "1b", "1/3", "2/3", 0.6817], ["Se", "1a", 0, 0, 0.6016], ["Se", "1a", 0, 0, 0.7614], ["Se", "1b", "1/3", "2/3", 0.2662], ["Se", "1b", "1/3", "2/3", 0.426], ["S", "1b", "1/3", "2/3", 0.0701], ["S", "1b", "1/3", "2/3", 0.9297]]}}, "notes_on_the_results": {"notes": ["Through its 6 S, Ti shares edges with 6 Ti. Through its 6 Se, each Ta shares edges with 6 Ta.", "The strongest bonds, judged by their lengths, form layers, and the shortest contact between those is Se–S at 3.61 Å.", "The formation energy is relative to ω-Ti (lower in r²SCAN+rVV10 than its usual form), bcc Ta, trigonal Se and orthorhombic S₈.", "The magnetic order is undecided, since the lowest states are too close to rank with confidence."]}, "run_times": {"relaxation_and_ground_state": ["The learned potential PET-MAD, first guess at the structure, which DFT may not use (9 atoms): 12 s on 4 vCPUs (AMD EPYC).", "r²SCAN+rVV10 single point, 7 runs (9 atoms): from 13 s (200 k-points, light settings) to 26 s (200 k-points, spin-polarised, light settings) on 4 vCPUs (AMD EPYC), summing to 2.1 min.", "r²SCAN+rVV10 single point, 16 runs (spin-polarised, light settings): from 8 s (9 atoms, 144 k-points) to 74 s (36 atoms, 72 k-points) on 16 vCPUs (AMD EPYC), summing to 7.5 min.", "r²SCAN+rVV10 relaxation, 6 runs (spin-polarised): from 18 s (9 atoms, 450 k-points, 2 steps) to 26 s (9 atoms, 225 k-points, 7 steps) on 16 vCPUs (AMD EPYC), summing to 2.3 min.", "r²SCAN+rVV10 single point (36 atoms, 72 k-points, spin-polarised, light settings): 4.5 min on 16 vCPUs (AMD EPYC).", "r²SCAN+rVV10 single point with band energies, 3 runs (9 atoms, 450 k-points, spin-polarised): from 14 s (bands at 15 k-points) to 29 s (bands at 168 k-points) on 16 vCPUs (AMD EPYC), summing to 63 s.", "r²SCAN+rVV10 single point with density of states (9 atoms, 144 k-points, 1,152-point k-mesh for the density of states, spin-polarised): 20 s on 16 vCPUs (AMD EPYC).", "r²SCAN+rVV10+SOC single point with density of states (9 atoms, 144 k-points, 1,152-point k-mesh for the density of states): 58 s on 16 vCPUs (AMD EPYC).", "Together these used 4.6 vCPU-hours."]}}